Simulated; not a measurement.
{"formula": "Cs2Ni2PtSe4", "space_group": "Fmmm", "property": "orbital make-up of the electronic states", "method": {"name": "r²SCAN+rVV10, with Löwdin's projections of the states", "program": "our DFT code", "known_error": "In our tests on 61 crystals, our DFT code and VASP agreed within 0.05 eV on a centre and 1 point on a share nine times in ten, but another choice of orbitals often changes a share by 10 to 60% of itself, and typically moves a centre by 0.1 eV, or by 0.3 for an early metal's d and 0.7 for a metal's p."}, "notes": ["Our DFT code projects the states on free atoms' orbitals, made orthogonal by Löwdin's method, and our own script averages over energy, so counts and shares are approximate.", "A shell's centre is the mean energy of the middle 80% of its filled states, over all its element's atoms, and its marks are the means around their 10% and 90% points. Its count includes its share of the bonds, so a formally empty shell has one too.", "Energies are from the valence-band top, and states are counted down to −12 eV, or −17 for Cs 5p and Se 4p. A shell may have gaps between its marks, so its centre is a mean and needn't be a level. Weight in a distant band can pull a mark far out, and the centre too.", "The shares of the highest filled and the lowest empty state are means over any states that are degenerate with them. Those within 0.3 eV can differ, since a flatter band nearby can outweigh that state.", "The rest of the states lies in shells that aren't named, such as most elements' outer s, or in no orbital, as between the atoms. Most metals' empty p shells aren't projected on, so their neighbours' counts and shares take in part of that weight.", "The empty d shell of Cs isn't projected on, so the other atoms' shares take in part of that weight.", "These states are calculated without spin–orbit coupling, which would split Cs 5p, Pt 5d and Se 4p."], "caution": "The crystal's structure or ground state is in some doubt; see the notes after the results.", "values": {"filled_shells": {"Cs 5p": {"electrons_per_atom": 6.0, "centre_eV": -8.99, "lower_mark_eV": -9.3, "upper_mark_eV": -8.5}, "Ni 3d": {"electrons_per_atom": 8.8, "centre_eV": -1.3, "lower_mark_eV": -3.5, "upper_mark_eV": -0.3}, "Pt 5d": {"electrons_per_atom": 8.8, "centre_eV": -2.77, "lower_mark_eV": -5.1, "upper_mark_eV": -1.0}, "Se 4p": {"electrons_per_atom": 4.6, "centre_eV": -3.38, "lower_mark_eV": -5.5, "upper_mark_eV": -0.9}}, "shares_within_0.3_eV_of_the_valence_band_top_percent": {"Ni 3d": 60, "Se 4p": 26, "Pt 5d": 10, "the rest": 4}, "shares_within_0.3_eV_of_the_conduction_band_bottom_percent": {"Se 4p": 45, "Ni 3d": 41, "Pt 5d": 3, "the rest": 11}, "shares_of_the_highest_filled_state_percent": {"Se 4p": 55, "Ni 3d": 33, "Pt 5d": 11, "the rest": 1}, "shares_of_the_lowest_empty_state_percent": {"Ni 3d": 42, "Se 4p": 39, "Pt 5d": 4, "the rest": 15}}, "structure": {"cell": {"a": 6.149, "b": 11.07, "c": 14.02}, "sites": [["Cs", "8i", 0, 0, 0.3436], ["Ni", "8e", 0.25, 0.25, 0], ["Pt", "4a", 0, 0, 0], ["Se", "16m", 0, 0.174, 0.1098]], "relaxed_in": "r²SCAN+rVV10", "starting_structure": "a calculated one from the Open Quantum Materials Database"}, "ground_state": {"method": "r²SCAN+rVV10", "program": "our DFT code", "energy_above_hull_meV_per_atom": 1, "magnetic_order": "none"}, "notes_on_the_results": {"notes": ["The highest energy at which Cs 5p holds most of the states is −8.61 eV, and the next band begins 2.50 eV above that.", "The remaining notes are on the crystal's structure and ground state.", "At its size, the gap in r²SCAN+rVV10 is typically 20 to 40% too narrow, by our tests, and can be under half the real one."]}, "run_times": {"this_property": ["Our DFT code, r²SCAN+rVV10 single point with density of states (9 atoms, 5×5×5 k-mesh, 11×11×11 k-mesh for the density of states): 43 s on 16 vCPUs (Intel Xeon)."]}}